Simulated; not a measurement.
{"formula": "SrNiAsH", "space_group": "P4/nmm", "property": "electric field gradients and quadrupole couplings", "method": {"name": "r²SCAN", "program": "our DFT code", "known_error": "In our tests on 74 crystals, 83 quadrupole couplings of various elements lay typically 10% from the measured ones, and within 25% four times in five, though small ones can be far off."}, "notes": ["The gradients are for atoms at rest. Vzz is the tensor's principal value of largest size. A coupling is the size of eQVzz/h, for the isotope's tabulated quadrupole moment Q (Stone, IAEA, INDC(NDS)-0833, 2021).", "The gradient at Ni is less sure than the known error says. In our repeats of gradients over 0.3 × 10²¹ V/m² that passed our other checks, our DFT code's and VASP's sizes differed by over a quarter at 17 of 48 sites of Ni and 12 of 44 of Ir, against 4% of all others.", "Our tests had no ²H."], "caution": "Some of these results are doubtful; see the notes after them.", "structure": {"origin_choice": 2, "cell": {"a": 4.093, "c": 8.221}, "sites": [["Sr", "2c", 0.25, 0.25, 0.3341], ["Ni", "2a", 0.75, 0.25, 0], ["As", "2c", 0.25, 0.25, 0.8614], ["H", "2b", 0.75, 0.25, 0.5]], "relaxed_in": "r²SCAN", "starting_structure": "a calculated one from the Alexandria database"}, "values": {"sites": {"Sr": {"Vzz_1e21_V_per_m2": 0.82, "asymmetry": 0.0, "isotope": "87Sr", "quadrupole_coupling_size_MHz": 6.02, "highest_NQR_line_MHz": 1.0}, "Ni": {"Vzz_1e21_V_per_m2": 1.14, "asymmetry": 0.0, "isotope": "61Ni", "quadrupole_coupling_size_MHz": 4.48, "highest_NQR_line_MHz": 2.24}, "As": {"Vzz_1e21_V_per_m2": 2.45, "asymmetry": 0.0, "Vzz_axis": "along c", "isotope": "75As", "quadrupole_coupling_size_MHz": 18.4, "highest_NQR_line_MHz": 9.2}, "H": {"Vzz_1e21_V_per_m2": -0.02}}}, "ground_state": {"method": "r²SCAN", "program": "our DFT code", "energy_above_hull_meV_per_atom": 0, "magnetic_order": "none"}, "notes_on_the_results": {"notes": ["At As, a coarser mesh of k-points changes the gradient by 7%.", "By Löwdin's projections, As's p orbital along the axis of Vzz holds 1.26 electrons, and the two across it 1.30 each on average. These counts move charge from anions to cations, so they compare only between sites with like neighbours, and to about 0.03 electron. In our tests an imbalance of under 0.2 electron followed the gradient poorly.", "At Sr, Ni and H, a coarser mesh of k-points may change the gradient by up to a quarter, or by 0.04 × 10²¹ V/m² where it is small.", "At H the asymmetry comes out as 0.00, and 2H's coupling and highest NQR line as 0.0015 and 0.0011 MHz. Only Vzz is given as a value, and it shows only that the gradient is near zero, since in a metal so small a one may be mostly the k-mesh's noise."]}, "run_times": {"this_property": ["Our DFT code, r²SCAN single point with electric field gradients (8 atoms, 2,744 k-points): 21 s on 16 vCPUs (Intel Xeon).", "Our DFT code, r²SCAN single point with electric field gradients (8 atoms, 1,352 k-points): 33 s on 4 vCPUs (Intel Xeon).", "Our DFT code, r²SCAN single point (8 atoms, 648 k-points): 25 s on 4 vCPUs (Intel Xeon).", "Together these used 9.5 vCPU-minutes."]}}